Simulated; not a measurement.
{"formula": "ZnS", "space_group": "R3m", "property": "elastic stiffness", "method": {"name": "r²SCAN, from the stresses under strains of about 1% with the atoms relaxed, at 0 K", "program": "dft", "known_error": "In our tests of r²SCAN on semiconductors and insulators without moments, the bulk modulus was typically 6% from the measured one (167 crystals), and the shear modulus 4%, mostly too high (57)."}, "notes": ["The constants are the independent ones, in Voigt's notation, with x along a and y in the plane of a and b.", "The first three moduli are a polycrystal's, as Hill's means of Reuss's and Voigt's bounds, and they give the sound speeds and the Debye temperature. The hydrostatic bulk modulus is a single crystal's, in the limit of zero pressure. The minimum conductivity is Cahill's estimate of what vibrations alone would carry in the same solid fully disordered, at high temperature, and isn't the crystal's.", "An elastically stable crystal can still have unstable vibrations.", "The remaining notes are on the crystal's structure and ground state.", "The gap in r²SCAN is typically 20 to 30% too narrow, by our tests."], "values": {"bulk_modulus_GPa": 78.3, "shear_modulus_GPa": 35.4, "young_modulus_GPa": 92.3, "poisson_ratio": 0.3, "elastically_stable": true, "elastic_constants_GPa": {"C11": 128, "C12": 58.9, "C13": 44.9, "C33": 151, "C44": 29.9, "C14": 2.6}, "density_g_per_cm3": 4.13, "hydrostatic_bulk_modulus_GPa": 78.3, "bulk_modulus_bounds_GPa": [78.3, 78.3], "shear_modulus_bounds_GPa": [34.6, 36.2], "universal_anisotropy_index": 0.23, "bulk_over_shear_modulus": 2.21, "young_moduli_along_x_y_z_GPa": [96.7, 96.7, 129], "linear_compressibilities_along_x_y_z_per_TPa": [4.37, 4.37, 4.03], "longitudinal_sound_speed_km_per_s": 5.51, "transverse_sound_speed_km_per_s": 2.93, "mean_sound_speed_km_per_s": 3.27, "debye_temperature_K": 361, "minimum_lattice_thermal_conductivity_W_per_m_K": 0.87}, "measured": ["Measured on ZnS (phase not stated): Debye temperature 336 K.", "Measured on ZnS (zincblende, F-43m): Debye temperature 315 K.", "Measured on ZnS (phase not stated): Poisson's ratio 0.3.", "Measured on ZnS (F-43m): Poisson's ratio 0.318 (isotropic average of measured elastic constants).", "Measured on ZnS (F-43m): Young's modulus 74 GPa (polycrystal, standard CVD).", "Measured on ZnS (zinc blende, F-43m): Young's modulus 74.5 GPa.", "Measured on ZnS (F-43m): Young's modulus 74.5 GPa (Cleartran grade).", "Measured on ZnS (sphalerite, F-43m): bulk modulus 77.1 GPa (298 K, adiabatic, from single-crystal constants).", "Measured on ZnS (sphalerite, F-43m): bulk modulus 75.2 GPa (isotropic polycrystal average).", "Measured on ZnS (β, F-43m): bulk modulus 76.6 GPa.", "Measured on ZnS (phase not stated): density 4.09 g/cm³ (298 K, CVD).", "Measured on ZnS (wurtzite, P63mc): density 4.1 g/cm³ (300 K).", "Measured on ZnS (phase not stated): density 4.06 g/cm³ (single crystal, synthetic).", "Measured on ZnS (sphalerite, F-43m): longitudinal speed of sound 5.38 km/s (isotropic polycrystalline average).", "Measured on ZnS (β, F-43m): longitudinal speed of sound 5.51 km/s.", "Measured on ZnS (sphalerite, F-43m): shear modulus 31.5 GPa (298 K, isotropic average).", "Measured on ZnS (sphalerite, F-43m): shear modulus 32.3 GPa (isotropic polycrystalline average).", "Measured on ZnS (F-43m): transverse speed of sound 2.776 km/s (295 K, Voigt-Reuss-Hill average of measured elastic constants).", "Measured on ZnS (sphalerite, F-43m): transverse speed of sound 2.56 km/s."], "structure": {"cell": {"a": 3.807, "c": 46.802}, "sites": [["Zn", "3a", 0, 0, 0], ["Zn", "3a", 0, 0, 0.1334], ["Zn", "3a", 0, 0, 0.2667], ["Zn", "3a", 0, 0, 0.4001], ["Zn", "3a", 0, 0, 0.5335], ["S", "3a", 0, 0, 0.0499], ["S", "3a", 0, 0, 0.1833], ["S", "3a", 0, 0, 0.3166], ["S", "3a", 0, 0, 0.45], ["S", "3a", 0, 0, 0.5834]], "relaxed_in": "r²SCAN", "starting_structure": "a measured one from the Crystallography Open Database"}, "ground_state": {"method": "r²SCAN", "program": "dft", "energy_above_hull_meV_per_atom": 0, "magnetic_order": "none"}, "run_times": {"this_property": ["r²SCAN relaxation in a fixed cell for the elastic constants, 4 runs (10 atoms, 121 k-points): from 12 s to 17 s (both of those: 3 steps) on 16 vCPUs, summing to 57 s."]}}